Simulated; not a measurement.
{"formula": "Fe2Cr3O12", "space_group": "P2_1/c", "property": "effective masses", "method": {"name": "r²SCAN+U without spin–orbit coupling or phonons, as the bare bands' conductivity masses, averaged over each edge's carriers at 300 K", "program": "The DFT code and BoltzTraP2 26.3.1"}, "notes": ["A carrier's mass is the harmonic mean over directions.", "The distance to the next band is the least at one k-point, among the states within 0.1 eV of the edge.", "The moments are held in their order, which a real crystal may have lost at 300 K. Another order, even of nearly the same energy, can halve or double a heavy mass.", "These masses can depend strongly on the U, and with the same U two codes differed by a quarter in one of our tests. Real carriers in such a crystal may hop as small polarons, which are left out.", "Coordinates of k are in the reciprocal axes of the conventional cell.", "The remaining notes are on the crystal's structure and ground state.", "In our tests on oxides, the gap in r²SCAN with a U missed measured ones by 0.5 eV on average, and was about as often too wide as too narrow.", "r²SCAN+U can choose the wrong magnetic order, or give one to a crystal that really has none."], "caution": "Some of these results are doubtful; see the notes after them.", "values": {"electron_mass_mₑ": 21, "electron_masses_by_direction_mₑ": {"at 19° from the normal to the bc plane": 15, "along b": 18, "at 19° from c": 42}, "electron_density_of_states_mass_mₑ": 12, "effective_density_of_conduction_states_at_300_K_per_cm3": 1.1e+21, "conduction_bottom_at": "near k = (0.21, 0, −0.16)", "distance_to_the_next_conduction_band_of_its_spin_eV": 0.0, "hole_mass_mₑ": 33, "hole_masses_by_direction_mₑ": {"at 6° from the normal to the bc plane": 27, "along b": 30, "at 6° from c": 47}, "hole_density_of_states_mass_mₑ": 15, "effective_density_of_valence_states_at_300_K_per_cm3": 1.4e+21, "valence_top_at": "zone-boundary point k = (0.5, 0.5, 0)", "distance_to_the_next_valence_band_of_its_spin_eV": 0.0}, "structure": {"cell": {"a": 8.81, "b": 9.024, "c": 15.016, "beta": 125.14}, "sites": [["Fe", "4e", 0.1286, 0.0347, 0.3795], ["Fe", "4e", 0.3705, 0.0316, 0.1179], ["Cr", "4e", 0.0377, 0.6171, 0.6434], ["Cr", "4e", 0.2512, 0.121, 0.6481], ["Cr", "4e", 0.4589, 0.7493, 0.9902], ["O", "4e", 0.0297, 0.7154, 0.1824], ["O", "4e", 0.0978, 0.0018, 0.2407], ["O", "4e", 0.1003, 0.0802, 0.6746], ["O", "4e", 0.1653, 0.0786, 0.5219], ["O", "4e", 0.1895, 0.6093, 0.613], ["O", "4e", 0.1702, 0.0762, 0.963], ["O", "4e", 0.2664, 0.6556, 0.9375], ["O", "4e", 0.2919, 0.2, 0.1669], ["O", "4e", 0.3627, 0.1392, 0.4353], ["O", "4e", 0.4427, 0.0258, 0.7297], ["O", "4e", 0.4664, 0.6798, 0.3922], ["O", "4e", 0.4684, 0.6191, 0.5683]], "relaxed_in": "r²SCAN+U (U = 2.5 eV on Fe and 1 eV on Cr)", "starting_structure": "a calculated one from the Materials Project"}, "ground_state": {"method": "r²SCAN+U", "program": "dft", "energy_above_hull_meV_per_atom": 0, "magnetic_order": "antiferromagnetic"}, "notes_on_the_results": {"on_the_method": {"known_error": "We have no test on magnets or on bands as narrow as its electrons' and holes', whose masses depend strongly on the functional and the U, and whose real carriers often hop as small polarons."}}, "run_times": {"this_property": ["r²SCAN+U single point with band energies, 10 runs (68 atoms, 48 k-points, spin-polarised): from 65 s (bands at 1 k-point) to 17 min (bands at 104 k-points) on 16 vCPUs, summing to 81 min.", "BoltzTraP2, band interpolation and Boltzmann transport (68 atoms, 64 bands, 145 irreducible k-points): 9 s on 4 vCPUs (AMD EPYC).", "Together these used 22 vCPU-hours."]}}